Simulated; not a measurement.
{"formula": "Zr6CrAl2", "space_group": "P-62m", "property": "orbital make-up of the electronic states", "method": {"name": "r²SCAN, with Löwdin's projections of the states", "program": "our DFT code", "known_error": "In our tests on 61 crystals, our DFT code and VASP agreed within 0.05 eV on a centre and 1 point on a share nine times in ten, but another choice of orbitals often changes a share by 10 to 60% of itself, and typically moves a centre by 0.1 eV, or by 0.3 for an early metal's d and 0.7 for a metal's p."}, "notes": ["Our DFT code projects the states on free atoms' orbitals, made orthogonal by Löwdin's method, and our own script averages over energy, so counts and shares are approximate.", "A shell's centre is the mean energy of the middle 80% of its filled states, over all its element's atoms, and its marks are the means around their 10% and 90% points. Its count includes its share of the bonds, so a formally empty shell has one too.", "Energies are from the Fermi level, and states are counted down to −17 eV. A shell may have gaps between its marks, so its centre is a mean and needn't be a level. Weight in a distant band can pull a mark far out, and the centre too.", "Densities of states are of both spins, and are converged to about 5%, except beside narrow peaks and in dips. Those at the Fermi level are averaged over about 0.1 eV, so beside a steep edge they take in its tail.", "The rest of the states lies in shells that aren't named, such as most elements' outer s, or in no orbital, as between the atoms. Most metals' empty p shells aren't projected on, so their neighbours' counts and shares take in part of that weight.", "The remaining notes are on the crystal's structure and ground state.", "r²SCAN puts the magnetic metals Cr, Fe and Co too low in energy beside many of their compounds, so one that has been made can seem unstable, most of all where that element is among its competing phases.", "r²SCAN can give a metal moments that are too large, or that the real one lacks, and can choose the wrong order."], "structure": {"cell": {"a": 7.978, "c": 3.423}, "sites": [["Zr", "3f", 0.3921, 0, 0], ["Zr", "3g", 0.7374, 0, 0.5], ["Cr", "1a", 0, 0, 0], ["Al", "2d", "1/3", "2/3", 0.5]], "relaxed_in": "r²SCAN", "starting_structure": "a calculated one from the Alexandria database"}, "values": {"filled_shells": {"Zr 4d": {"electrons_per_atom": 3.0, "centre_eV": -1.38, "lower_mark_eV": -3.3, "upper_mark_eV": -0.3}, "Cr 3d": {"electrons_per_atom": 5.0, "centre_eV": -1.99, "lower_mark_eV": -2.7, "upper_mark_eV": -0.7}, "Al 3p": {"electrons_per_atom": 2.4, "centre_eV": -1.91, "lower_mark_eV": -4.1, "upper_mark_eV": -0.5}}, "states_at_the_fermi_level_per_eV_per_atom": 0.84, "mean_states_per_eV_per_atom_in_ranges_from_the_fermi_level": {"−1.5 to 0 eV": 1.19, "−0.3 to 0 eV": 0.93, "0 to 0.3 eV": 0.78, "0 to 1.5 eV": 0.82}, "shares_at_the_fermi_level_percent": {"Zr 4d": 72, "Al 3p": 9, "Cr 3d": 5, "the rest": 13}, "states_at_the_fermi_level_per_eV_per_atom_of_its_element": {"Zr 4d": 0.91, "Cr 3d": 0.42, "Al 3p": 0.36}}, "ground_state": {"method": "r²SCAN", "program": "our DFT code", "energy_above_hull_meV_per_atom": 80, "magnetic_order": "antiferromagnetic"}, "notes_on_the_results": {"notes": ["Within 1.5 eV of the Fermi level the density of states, per eV and atom and averaged over about 0.1 eV, is highest (1.55) at −0.85 eV. It stays above half of that from −1.68 to +0.13 eV, which reaches beyond those 1.5 eV. Within 1.5 eV of the Fermi level it is lowest (0.55) at +0.40 eV."]}, "run_times": {"this_property": ["Our DFT code, r²SCAN single point with density of states (18 atoms, 6×6×6 k-mesh, 11×11×11 k-mesh for the density of states, spin-polarised): 3.9 min on 16 vCPUs (Intel Xeon)."]}}